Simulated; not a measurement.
{"formula": "C6H6O7", "space_group": "P2_12_12_1", "property": "relaxed structure and formation energy", "method": {"name": "r²SCAN+rVV10", "program": "dft", "known_error": "On molecular and organic crystals with hydrogen in our tests, none with a Hubbard U, it put 14 formation energies 0.1 eV per atom below their measured enthalpies, and made volumes 5% too small, on average. Its competing phases and elements may have used any of our builds. Put on one zero, their energies agreed within 0.13 meV per atom in nine of ten, but about one magnetic run in fifty ended in another state."}, "notes": ["The hull is built from a list of measured and predicted phases of these elements, in the same method. Most of those were relaxed by a learned potential and then loosely by DFT, which in a few left the potential's cell as it was.", "The formation energy leaves out zero-point energy, which matters with so much hydrogen.", "The cohesive energy is relative to free atoms, and not to free molecules.", "An organic compound can lie far above the hull and still keep, since its bonds change only over high barriers.", "The groups are judged by their atoms' distances, and leave out bonds to metals.", "A label such as C1 counts that element's sites, in the structure's order.", "The formation energy is relative to graphite, H₂ molecules and O₂ molecules.", "Our list of phases has no other structure of this formula, so none was compared.", "In a crystal of molecules, the gap in r²SCAN+rVV10 was typically 35 to 45% narrower than by G₀W₀ in our tests."], "structure": {"cell": {"a": 6.191, "b": 8.369, "c": 13.269}, "sites": [["C", "4a", 0.0412, 0.0059, 0.1917], ["C", "4a", 0.1094, 0.4756, 0.5292], ["C", "4a", 0.1394, 0.8536, 0.1525], ["C", "4a", 0.1731, 0.3839, 0.4347], ["C", "4a", 0.1822, 0.356, 0.8634], ["C", "4a", 0.1948, 0.4907, 0.3389], ["H", "4a", 0.0653, 0.0177, 0.2728], ["H", "4a", 0.0493, 0.624, 0.7849], ["H", "4a", 0.1219, 0.106, 0.155], ["H", "4a", 0.1819, 0.6864, 0.9476], ["H", "4a", 0.2319, 0.5806, 0.6428], ["H", "4a", 0.22, 0.1453, 0.9125], ["O", "4a", 0.0006, 0.7791, 0.09], ["O", "4a", 0.0127, 0.8497, 0.6413], ["O", "4a", 0.0798, 0.986, 0.9453], ["O", "4a", 0.1896, 0.7609, 0.3933], ["O", "4a", 0.1863, 0.2057, 0.6698], ["O", "4a", 0.1986, 0.5994, 0.7643], ["O", "4a", 0.2251, 0.4613, 0.0748]], "relaxed_in": "r²SCAN+rVV10", "before_relaxation": {"source": "a measured one from the Crystallography Open Database", "space_group": "P2_12_12_1", "cell": {"a": 6.266, "b": 8.659, "c": 13.504}, "sites": [["C", "4a", 0.0409, 0.0075, 0.1878], ["C", "4a", 0.1089, 0.4804, 0.5301], ["C", "4a", 0.1386, 0.8601, 0.1495], ["C", "4a", 0.1711, 0.3908, 0.4372], ["C", "4a", 0.1852, 0.3577, 0.8642], ["C", "4a", 0.1927, 0.4931, 0.3427], ["H", "4a", 0.0549, 0.0149, 0.2592], ["H", "4a", 0.0828, 0.6169, 0.7874], ["H", "4a", 0.1069, 0.0972, 0.1576], ["H", "4a", 0.1977, 0.6681, 0.9485], ["H", "4a", 0.2377, 0.584, 0.6249], ["H", "4a", 0.2408, 0.1679, 0.9058], ["O", "4a", 0.0022, 0.7893, 0.0863], ["O", "4a", 0.0046, 0.8491, 0.644], ["O", "4a", 0.0749, 0.9941, 0.9448], ["O", "4a", 0.1882, 0.7543, 0.395], ["O", "4a", 0.1911, 0.1966, 0.6673], ["O", "4a", 0.2034, 0.5945, 0.7687], ["O", "4a", 0.224, 0.4632, 0.0754]]}}, "values": {"formation_energy_eV_per_atom": -0.788, "energy_above_hull_meV_per_atom": 155, "cohesive_energy_eV_per_atom": 5.01, "band_gap_eV": 4.9, "gap_is_direct": false, "least_direct_gap_eV": 4.91, "density_g_per_cm3": 1.84, "volume_Å3_per_atom": 9.05, "magnetic_order": "none", "covalent_groups_of_non_metals_per_formula_unit": {"C6H6O7": 1}, "dimensions_of_bonding": 0, "is_polar": false, "nearest_neighbours_Å": {"H–O": 0.99, "C–H": 1.09, "C–O": 1.21}, "neighbours": {"C1": "2 H at 1.09 Å (108° apart) and 2 C at 1.50 and 1.52 Å (C–C–C 103°)", "C2, C3 and C5": "2 O at 1.21 to 1.35 Å (120 to 127° apart) and 1 C at 1.50 to 1.53 Å", "C4": "1 H at 1.09 Å, 1 O at 1.43 Å and 2 C at 1.52 and 1.56 Å", "C6": "1 O at 1.41 Å and 3 C (1 at 1.52, 1 at 1.53 and 1 at 1.56 Å)", "H1, H3 and H4": "1 C at 1.09 Å", "H2, H5 and H6": "1 O at 0.99 to 1.00 Å, facing 1 O at 1.63 to 1.72 Å (O–H···O 163 to 178°)", "O1": "2 C at 1.35 and 1.43 Å (110° apart)", "O2, O3 and O5": "1 C at 1.21 to 1.22 Å", "O4, O6 and O7": "1 H at 0.99 to 1.00 Å and 1 C at 1.30 to 1.41 Å"}, "lowest_mixture_of_other_formulas": [{"formula": "H2O", "space_group": "R-3", "share_of_atoms": 0.474, "formation_energy_eV_per_atom": -1.067, "structure_is_from": "the Materials Project"}, {"formula": "CO2", "space_group": "Pa-3", "share_of_atoms": 0.316, "formation_energy_eV_per_atom": -1.384, "structure_is_from": "the Materials Project"}, {"formula": "C", "share_of_atoms": 0.21}], "energy_above_that_mixture_meV_per_atom": 155}, "measured": ["Measured at 292 K: a = 6.266 Å, b = 8.659 Å and c = 13.504 Å (Acta Crystallographica E, 2007; COD 2215125). The relaxed volume is 6.2% smaller. In the measured cell, the relaxed fractional coordinates put every atom but H within 0.11 Å of its measured place, and every H within 0.26 Å. A measured place of H is often rough, above all where it was found with X-rays, which hardly see H and put it too near the atom that it is bonded to.", "Measured: volume 9.64 Å³/atom (292 K, diffraction)."], "notes_on_the_results": {"notes": ["DFT reaches this structure both by itself and after a learned potential has taken the relaxation's first steps. No distortion of lower symmetry was looked for, except any that an order of spins or orbitals brings, so the crystal may be unstable against one.", "Its volume ends 6% smaller than in the measured structure from which it began. The calculation leaves out thermal and zero-point expansion.", "The strongest bonds, judged by their lengths, form separate C₆H₆O₇ groups, and the shortest contact between those is H–O at 1.63 Å. Between atoms other than H it is O–O at 2.61 Å.", "No moments survive from a start with parallel spins.", "The band gap is indirect, from a point near k = (0.42, 0, 0) to Γ. The least direct gap lies at a point near k = (0.32, 0, 0). Here k is in the reciprocal axes of the conventional cell."]}, "run_times": {"relaxation_and_ground_state": ["The learned potential PET-MAD, first guess at the structure, which DFT may not use (76 atoms): 49 s on 4 vCPUs (AMD EPYC).", "r²SCAN+rVV10 single point, 2 runs (76 atoms, spin-polarised): 21 s (12 k-points) and 26 s (18 k-points) on 16 vCPUs (Intel Xeon).", "r²SCAN+rVV10 relaxation, 4 runs (76 atoms): from 27 s (12 k-points, 13 steps) to 59 s (60 k-points, 2 steps) on 16 vCPUs, summing to 3.0 min.", "r²SCAN+rVV10 single point with band energies, 3 runs (76 atoms, 18 k-points): from 25 s (bands at 7 k-points) to 60 s (bands at 36 k-points) on 16 vCPUs (Intel Xeon), summing to 2.4 min.", "Together these used 1.7 vCPU-hours."]}}